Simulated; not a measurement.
{"formula": "FrKPo2", "space_group": "P-6m2", "property": "orbital make-up of the electronic states", "method": {"name": "r²SCAN+rVV10, with Löwdin's projections of the states", "program": "our DFT code", "known_error": "In our tests on 61 crystals, our DFT code and VASP agreed within 0.05 eV on a centre and 1 point on a share nine times in ten, but another choice of orbitals often changes a share by 10 to 60% of itself, and typically moves a centre by 0.1 eV, or by 0.3 for an early metal's d and 0.7 for a metal's p."}, "notes": ["Our DFT code projects the states on free atoms' orbitals, made orthogonal by Löwdin's method, and our own script averages over energy, so counts and shares are approximate.", "A shell's centre is the mean energy of the middle 80% of its filled states, over all its element's atoms, and its marks are the means around their 10% and 90% points. Its count includes its share of the bonds, so a formally empty shell has one too.", "Energies are from the valence-band top, and states are counted down to −17 eV. A shell may have gaps between its marks, so its centre is a mean and needn't be a level. Weight in a distant band can pull a mark far out, and the centre too.", "The shares of the highest filled and the lowest empty state are means over any states that are degenerate with them. Those within 0.3 eV can differ, since a flatter band nearby can outweigh that state.", "The rest of the states lies in shells that aren't named, such as most elements' outer s, or in no orbital, as between the atoms. Most metals' empty p shells aren't projected on, so their neighbours' counts and shares take in part of that weight.", "These states are calculated without spin–orbit coupling, which would split Po 6p, and could mix or swap the make-up of the band edges.", "The remaining notes are on the crystal's structure and ground state.", "Nearly all the compounds of Fr and Po from which the hull is built are copies of like elements' compounds, so a missing competing phase is likelier than usual.", "Without spin–orbit coupling, the gap in r²SCAN+rVV10 of a compound of Pb, Bi or Po can be far wider than the real one, as it is in PbTe and Bi₂Te₃.", "With spin–orbit coupling a gap in r²SCAN+rVV10 is usually too narrow, so it needn't be nearer the real one than the gap without."], "values": {"filled_shells": {"K 3p": {"electrons_per_atom": 6.0, "centre_eV": -14.16, "lower_mark_eV": -14.2, "upper_mark_eV": -14.1}, "Po 6p": {"electrons_per_atom": 4.7, "centre_eV": -1.3, "lower_mark_eV": -3.0, "upper_mark_eV": -0.2}}, "shares_within_0.3_eV_of_the_valence_band_top_percent": {"Po 6p": 96, "the rest": 4}, "shares_within_0.3_eV_of_the_conduction_band_bottom_percent": {"Po 6p": 77, "the rest": 23}, "shares_of_the_highest_filled_state_percent": {"Po 6p": 98, "the rest": 2}, "shares_of_the_lowest_empty_state_percent": {"Po 6p": 70, "the rest": 30}}, "structure": {"cell": {"a": 5.881, "c": 7.031}, "sites": [["Fr", "1a", 0, 0, 0], ["K", "1d", "1/3", "2/3", 0.5], ["Po", "2i", "2/3", "1/3", 0.2885]], "relaxed_in": "r²SCAN+rVV10", "starting_structure": "a guess, made by putting other elements into another crystal's structure, with its cell estimated from like compounds, by learned potentials and a fit to DFT's volumes"}, "ground_state": {"method": "r²SCAN+rVV10", "program": "our DFT code", "energy_above_hull_meV_per_atom": 67, "magnetic_order": "none"}, "notes_on_the_results": {"notes": ["The highest energy at which K 3p holds most of the states is −14.11 eV, and the next band begins 1.20 eV above that.", "The remaining notes are on the crystal's structure and ground state.", "Spin–orbit coupling takes the ground state's density of states at the Fermi level from 0.00 to 0.26 per eV per atom."]}, "run_times": {"this_property": ["Our DFT code, r²SCAN+rVV10 single point with density of states (4 atoms, 144 k-points, 968-point k-mesh for the density of states): 70 s on 4 vCPUs (Intel Xeon)."]}}